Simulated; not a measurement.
{"subject": "Diffusion of Re along the Σ9 (221)[1-10] symmetric tilt boundary of Mo (bcc)", "series": ["Solutes and the host's own atoms diffusing along the Σ9 (221)[1-10] symmetric tilt boundary of Mo (bcc), in which the moving element changes", "Diffusion of Re along grain boundaries of Mo (bcc), in which the boundary changes", "Diffusion of Re along the Σ9 (221)[1-10] symmetric tilt boundary of metals, in which the host changes"], "method": "Plane-wave PAW r²SCAN, at a cutoff of 450 eV, with no spin–orbit coupling, zero-point energy, tunnelling or entropy. The periodic cell has 144 sites and one defect, 9.5 Å from its images. Its size is fixed, as are the atoms at its second boundary, 12.9 Å away. The perfect crystal's cell has 128 sites, and meshes that are about as dense. A learned potential proposed the defect's forms and the hops between them, some of several atoms at once, within about 4.5 Å of the boundary. An optimiser of ours then relaxed on r²SCAN's forces the forms that might be lowest, and the forms and saddles of the lowest routes, aiming at 0.03 eV/Å, on 4 k-points and with a Gaussian smearing of 0.25 eV. Those runs had no spin. It passed by those of the host's hops that the potential, corrected by the case's DFT results, put about 0.3 eV or more under their route's top. Hops in which atoms pass from site to site in a ring round the cell were left out. Each relaxed hop was traced from end to end, in steps that move no atom by more than about 1 Å, so a short one may have no points but its ends and its top. No frequencies were calculated. Each energy is a single point on 26 k-points, with a search for lower electronic states, extrapolated from a smearing of 0.15 eV. There the program solves a few k-points and interpolates to the rest, and the search's trials take a coarser mesh. The other methods are such single points on r²SCAN's deciding structures, on 26 k-points, scaled to their own volume of Mo: PBEsol (330 eV, lengths × 0.9932) and RPBE (330 eV, lengths × 1.008). Lengths, charges and moments are r²SCAN's. A route is a chain of hops that carries Re on without end, at least partly along the named direction, and its migration barrier is its highest point over that defect's lowest form. A guest and its vacancy or extra atom travel together, within about half the cell's width, so routes on which they part are left out. Each activation energy counts from the lowest state in its own cell, so where the boundary binds the mover it can have a higher one than the crystal and still carry more. An activation energy adds the cost of forming that defect from the lowest state of Re in the same cell, with the host's atoms taken from or given to the perfect crystal.", "known_errors": "In random cases without a gap, a second search, twice as hard and on another potential, changed the easiest direction's value by 0.03 eV on average (2% of the mean value), and by over 0.1 eV in 4 of 32, and the other direction's by 0.02 eV on average (1% of the mean value), and by over 0.1 eV in 3 of 32. In tests, mostly of metals' grain boundaries, a new search in a cell of about twice the area changed the easiest direction's value by 0.15 eV on average (8% of the mean value), and by over 0.1 eV in 7 of 12, and the other direction's by 0.13 eV on average (6% of the mean value), and by over 0.1 eV in 3 of 11. One ordered boundary or interface at 0 K isn't a real one, which is more disordered and has many routes.", "lab_check": "This sort missed its lab check, of activation energies in metals. Differences between guests in one metal were off by 0.41 eV, or 148% of their measured size. Differences between metals' self-diffusion were off by 0.50 eV, or 54% of their measured size. Most guests' measurements are of the triple product, which includes segregation, and were compared with the route's top over the guest in the perfect crystal. The median of three of our higher-energy boundaries stood for a polycrystal. Each was taken in its easiest direction, though a real polycrystal needs the harder ones too.", "clean_boundary": {"method": "r²SCAN", "crystal": "bcc", "sigma": 9, "disorientation_deg": 38.94, "energy_J_m2": 2.258, "excess_volume_A": 0.25, "work_of_separation_J_m2": 4.32, "roomiest_hole_radius_A": 2.11, "roomiest_hole_radius_in_the_bulk_A": 1.76, "repeat_in_coincidence_cells": 1, "found_by": "A search of 2,427 trials on interatomic potentials, ranked by the learned PET-MAD, varied the grains' slide, the boundary's number of atoms and its repeat, at the crystal's composition. r²SCAN relaxed the lowest candidates, and this is the lowest of those that ended soundly, or the simplest that ties with it. Another form lies within 3% of its energy."}, "doubts": ["Some of these results are doubtful; see the notes after them."], "in_the_perfect_crystal": [{"defect": "Re on a site", "searched": {"PET-MAD": {"starts": 5, "forms": 1}, "r²SCAN": {"forms": 1}}, "forms": [{"form": "A", "Re": {"neighbours_A": {"Mo": [2.72, 2.72, 2.72, 2.72, 2.72, 2.73, 2.73, 2.73, 3.14, 3.14, 3.14, 3.14, 3.14, 3.14]}, "next_atom_beyond_those_A": 4.45, "Voronoi_volume_A3": 15.6, "from_the_nearest_Mo_site_A": 0.0, "Bader_charge_e": -0.83}, "over_the_lowest_form_eV": {"r²SCAN": 0.0}}], "lowest_form_over_the_lowest_state_of_Re_here_eV": {"r²SCAN": 0.0, "PBEsol": 0.0, "RPBE": 0.0}}, {"defect": "Re in place of Mo, with one Mo vacancy", "searched": {"PET-MAD": {"starts": 25, "forms": 7, "paths": 17}, "r²SCAN": {"forms": 2, "paths": 1}}, "forms": [{"form": "A", "Re": {"neighbours_A": {"Mo": [2.69, 2.69, 2.69, 2.69, 2.75, 2.75, 2.75, 2.75, 3.14, 3.14, 3.14, 3.14, 3.18]}, "next_atom_beyond_those_A": 4.4, "Voronoi_volume_A3": 15.8, "from_the_nearest_Mo_site_A": 0.04, "Bader_charge_e": -0.88}, "emptiest_Mo_site_before_it_was_emptied": {"neighbours_A": {"Mo": [2.73, 2.73, 2.73, 2.73, 2.73, 2.73, 2.73, 2.73, 3.15, 3.15, 3.15, 3.15, 3.15, 3.15]}, "next_atom_beyond_those_A": 4.46, "Voronoi_volume_A3": 15.6}, "nearest_atom_to_that_site_now_A": 2.7, "Re_to_that_A": 3.11, "over_the_lowest_form_eV": {"r²SCAN": 0.0}}, {"form": "B", "Re": {"neighbours_A": {"Mo": [2.69, 2.7, 2.7, 2.7, 2.72, 2.72, 2.72, 3.13, 3.13, 3.13, 3.14, 3.14, 3.14]}, "next_atom_beyond_those_A": 4.44, "Voronoi_volume_A3": 16.9, "from_the_nearest_Mo_site_A": 0.01, "Bader_charge_e": -0.75}, "emptiest_Mo_site_before_it_was_emptied": {"neighbours_A": {"Mo": [2.73, 2.73, 2.73, 2.73, 2.73, 2.73, 2.73, 2.73, 3.15, 3.15, 3.15, 3.15, 3.15, 3.15]}, "next_atom_beyond_those_A": 4.46, "Voronoi_volume_A3": 15.6}, "nearest_atom_to_that_site_now_A": 2.7, "Re_to_that_A": 2.74, "over_the_lowest_form_eV": {"r²SCAN": 0.05}}], "lowest_form_over_the_lowest_state_of_Re_here_eV": {"r²SCAN": 2.89, "PBEsol": 2.83, "RPBE": 2.6}, "main_hops": [{"hop": 1, "between_forms": ["B", "B"], "atoms_that_move_A": [["Re", 2.75]], "Re_at_the_top": {"neighbours_A": {"Mo": [2.65, 2.65, 2.65, 2.65, 2.65, 2.65]}, "next_atom_beyond_those_A": 3.36, "Voronoi_volume_A3": 19.1, "Bader_charge_e": -0.56}, "top_over_its_two_ends_eV": {"r²SCAN": [1.63, 1.63]}, "top_over_the_lowest_form_eV": {"r²SCAN": 1.68}}], "lowest_route_in_any_direction": {"hops_in_a_repeat": 5, "repeat_A": 2.74, "highest_hop": 1, "migration_barrier_eV": {"r²SCAN": 1.68, "PBEsol": 1.49, "RPBE": 1.44}}}, {"defect": "Re as an interstitial, or on a site beside an interstitial Mo atom", "not_calculated": "The learned potential put this defect's forms, and any routes that it found, over 1 eV above another's."}], "structures": {"of": "Re as an interstitial, or on a site beside an interstitial Mo atom, at the boundary, relaxed in r²SCAN", "cell_A": [[6.6838, 6.6838, 0.0], [-6.6838, 6.6838, 0.0], [0.0, 0.0, 25.7116]], "boundary_at_z_A": 12.86, "symbols": "Mo Mo Mo Mo Mo Mo Mo Mo Mo Mo Mo Mo Mo Mo Mo Mo Mo Mo Mo Mo Mo Mo Mo Mo Mo Mo Mo Mo Mo Mo Mo Mo Mo Mo Mo Mo Mo Mo Mo Mo Mo Mo Mo Mo Mo Mo Mo Mo Mo Mo Mo Mo Mo Mo Mo Mo Mo Mo Mo Mo Mo Mo Mo Mo Mo Mo Mo Mo Mo Mo Mo Mo Mo Mo Mo Mo Mo Mo Mo Mo Mo Mo Mo Mo Mo Mo Mo Mo Mo Mo Mo Mo Mo Mo Mo Mo Mo Mo Mo Mo Mo Mo Mo Mo Mo Mo Mo Mo Mo Mo Mo Mo Mo Mo Mo Mo Mo Mo Mo Mo Mo Mo Mo Mo Mo Mo Mo Mo Mo Mo Mo Mo Mo Mo Mo Mo Mo Mo Mo Mo Mo Mo Mo Mo Re", "lowest_form_A": [[-0.0, 12.56, 0.52], [2.23, 11.04, 0.55], [-0.0, 9.53, 0.97], [2.23, 8.12, 1.78], [-0.0, 11.94, 23.91], [-0.0, 6.87, 24.62], [2.23, 8.35, 24.92], [2.23, 5.87, 0.52], [4.46, 4.36, 0.55], [2.23, 2.85, 0.97], [4.46, 1.44, 1.78], [2.23, 5.26, 23.91], [2.23, 0.19, 24.62], [4.46, 1.66, 24.92], [4.46, 12.56, 0.52], [6.68, 11.04, 0.55], [4.46, 9.53, 0.97], [6.68, 8.12, 1.78], [4.46, 11.94, 23.91], [4.46, 6.87, 24.62], [6.68, 8.35, 24.92], [2.23, 13.28, 2.26], [-0.0, 11.72, 2.83], [2.23, 10.27, 3.24], [-0.0, 8.78, 3.79], [2.23, 7.31, 4.35], [2.22, 12.49, 4.86], [-0.0, 10.99, 5.36], [2.23, 9.51, 5.89], [-0.0, 8.02, 6.41], [-0.0, 13.21, 6.95], [2.22, 11.72, 7.46], [-0.0, 10.23, 7.97], [2.24, 8.75, 8.48], [-0.0, 7.25, 9.01], [-0.0, 12.46, 9.56], [2.23, 10.98, 10.04], [2.23, 8.0, 11.0], [2.24, 13.14, 11.75], [-0.01, 11.63, 12.08], [0.01, 6.48, 11.69], [0.01, 8.89, 13.34], [2.34, 10.1, 12.58], [1.32, 11.4, 14.44], [0.02, 6.76, 15.09], [2.2, 8.46, 15.68], [0.01, 9.74, 16.25], [2.26, 11.32, 16.84], [-0.0, 12.77, 17.1], [0.0, 7.56, 17.77], [2.23, 9.06, 18.32], [0.0, 10.56, 18.83], [2.23, 12.04, 19.33], [2.23, 6.83, 19.86], [0.0, 8.31, 20.39], [2.23, 9.8, 20.89], [0.0, 11.28, 21.4], [2.22, 12.78, 21.96], [2.23, 7.56, 22.46], [0.0, 9.04, 23.03], [2.23, 10.52, 23.51], [4.46, 6.6, 2.26], [2.23, 5.03, 2.83], [4.45, 3.59, 3.24], [2.22, 2.1, 3.79], [4.45, 0.62, 4.34], [4.46, 5.8, 4.85], [2.22, 4.31, 5.36], [4.45, 2.82, 5.89], [2.22, 1.34, 6.42], [2.23, 6.52, 6.93], [4.46, 5.04, 7.46], [2.22, 3.54, 7.98], [4.44, 2.06, 8.49], [2.22, 0.56, 9.04], [2.22, 5.75, 9.54], [4.45, 4.3, 10.04], [2.15, 2.75, 10.6], [4.45, 1.31, 11.01], [4.43, 6.46, 11.76], [2.19, 5.0, 12.05], [4.47, 0.66, 13.43], [2.09, 2.19, 13.33], [4.33, 3.43, 12.58], [5.38, 4.7, 14.45], [2.34, 0.28, 15.2], [4.49, 1.76, 15.68], [2.24, 3.13, 16.2], [4.42, 4.63, 16.84], [2.2, 6.12, 17.23], [2.23, 0.92, 17.79], [4.45, 2.37, 18.31], [2.21, 3.87, 18.82], [4.46, 5.36, 19.33], [4.46, 0.15, 19.86], [2.22, 1.63, 20.38], [4.45, 3.12, 20.9], [2.23, 4.59, 21.4], [4.46, 6.09, 21.96], [4.46, 0.88, 22.46], [2.23, 2.36, 23.03], [4.46, 3.84, 23.51], [6.68, 13.28, 2.26], [4.45, 11.71, 2.83], [6.68, 10.27, 3.24], [4.46, 8.78, 3.79], [6.68, 7.31, 4.35], [6.68, 12.49, 4.85], [4.46, 10.99, 5.36], [6.68, 9.5, 5.9], [4.46, 8.02, 6.41], [4.45, 13.21, 6.93], [6.68, 11.72, 7.47], [4.46, 10.23, 7.98], [6.68, 8.73, 8.51], [4.46, 7.25, 9.04], [4.46, 12.44, 9.55], [6.68, 10.95, 10.11], [4.52, 9.44, 10.6], [6.68, 8.0, 11.14], [6.69, 10.46, 13.86], [4.49, 11.67, 12.05], [6.68, 7.12, 13.63], [4.57, 8.87, 13.33], [9.02, 11.82, 14.64], [4.35, 11.83, 14.65], [4.33, 6.95, 15.19], [6.68, 8.44, 15.71], [4.45, 9.82, 16.19], [6.69, 11.3, 16.64], [4.49, 12.8, 17.23], [4.46, 7.6, 17.79], [6.68, 9.07, 18.29], [4.48, 10.55, 18.82], [6.68, 12.03, 19.31], [6.68, 6.83, 19.83], [4.46, 8.31, 20.38], [6.68, 9.8, 20.9], [4.46, 11.28, 21.4], [6.68, 12.77, 21.96], [6.68, 7.56, 22.46], [4.46, 9.04, 23.03], [6.68, 10.52, 23.5], [-0.0, 9.46, 10.57], [2.21, 7.36, 13.43]], "top_of_the_easiest_route_A": [[0.0, 12.56, 0.52], [2.23, 11.04, 0.55], [0.0, 9.53, 0.97], [2.23, 8.12, 1.78], [0.0, 11.94, 23.91], [0.0, 6.87, 24.62], [2.23, 8.35, 24.92], [2.23, 5.87, 0.52], [4.46, 4.36, 0.55], [2.23, 2.85, 0.97], [4.46, 1.44, 1.78], [2.23, 5.26, 23.91], [2.23, 0.19, 24.62], [4.46, 1.66, 24.92], [4.46, 12.56, 0.52], [6.68, 11.04, 0.55], [4.46, 9.53, 0.97], [6.68, 8.12, 1.78], [4.46, 11.94, 23.91], [4.46, 6.87, 24.62], [6.68, 8.35, 24.92], [2.23, 13.31, 2.26], [0.01, 11.75, 2.83], [2.24, 10.3, 3.23], [0.01, 8.83, 3.78], [2.24, 7.37, 4.34], [2.24, 12.55, 4.85], [0.02, 11.06, 5.35], [2.25, 9.58, 5.88], [0.02, 8.1, 6.4], [0.02, 13.3, 6.95], [2.25, 11.82, 7.45], [0.02, 10.33, 7.94], [2.27, 8.85, 8.48], [0.03, 7.34, 9.02], [0.03, 12.58, 9.6], [2.25, 11.12, 10.0], [0.06, 9.54, 10.49], [2.24, 8.23, 11.06], [2.36, 13.52, 11.6], [0.88, 11.57, 12.27], [2.3, 7.39, 13.37], [0.06, 8.91, 13.47], [2.27, 10.32, 14.08], [-0.07, 11.84, 14.69], [-0.01, 6.71, 15.17], [2.22, 8.22, 15.74], [0.0, 9.68, 16.21], [2.21, 11.19, 16.7], [-0.02, 12.67, 17.26], [-0.02, 7.47, 17.79], [2.22, 8.98, 18.3], [-0.01, 10.46, 18.83], [2.21, 11.95, 19.33], [2.22, 6.76, 19.87], [-0.01, 8.25, 20.39], [2.22, 9.75, 20.9], [-0.01, 11.23, 21.42], [2.22, 12.73, 21.96], [2.22, 7.53, 22.47], [-0.01, 9.02, 23.03], [2.22, 10.5, 23.51], [4.46, 6.63, 2.26], [2.24, 5.07, 2.83], [4.46, 3.62, 3.22], [2.23, 2.15, 3.78], [4.47, 0.68, 4.34], [4.47, 5.87, 4.84], [2.24, 4.38, 5.36], [4.46, 2.9, 5.87], [2.24, 1.42, 6.4], [2.24, 6.62, 6.93], [4.47, 5.15, 7.4], [2.22, 3.65, 7.95], [4.48, 2.15, 8.45], [2.25, 0.71, 9.0], [2.24, 5.93, 9.56], [4.43, 4.44, 9.84], [2.26, 2.98, 10.58], [4.54, 1.53, 11.02], [4.52, 6.66, 11.66], [2.37, 5.05, 12.11], [4.47, 0.81, 13.38], [2.2, 2.3, 13.46], [4.34, 3.71, 14.39], [2.13, 5.19, 14.75], [2.2, -0.03, 15.08], [4.42, 1.51, 15.78], [2.14, 2.98, 16.21], [4.42, 4.52, 16.82], [2.2, 5.98, 17.28], [2.2, 0.78, 17.76], [4.43, 2.28, 18.32], [2.19, 3.77, 18.83], [4.44, 5.27, 19.35], [4.44, 0.08, 19.87], [2.21, 1.56, 20.39], [4.44, 3.06, 20.91], [2.22, 4.54, 21.42], [4.45, 6.05, 21.96], [4.45, 0.84, 22.46], [2.22, 2.33, 23.03], [4.45, 3.82, 23.52], [6.69, 13.31, 2.26], [4.46, 11.75, 2.83], [6.69, 10.31, 3.23], [4.46, 8.83, 3.78], [6.7, 7.37, 4.34], [6.7, 12.55, 4.85], [4.47, 11.07, 5.36], [6.69, 9.58, 5.88], [4.47, 8.11, 6.4], [4.47, 13.29, 6.93], [6.7, 11.82, 7.47], [4.49, 10.34, 7.98], [6.7, 8.87, 8.51], [4.49, 7.39, 9.02], [4.49, 12.58, 9.56], [6.71, 11.12, 10.18], [4.48, 9.64, 10.62], [6.72, 8.24, 11.03], [6.7, 13.25, 11.74], [4.35, 11.77, 12.09], [6.7, 7.42, 13.32], [4.5, 8.96, 13.44], [6.66, 10.48, 13.84], [4.47, 11.87, 14.68], [4.43, 6.69, 15.15], [6.67, 8.24, 15.68], [4.47, 9.68, 16.17], [6.65, 11.17, 16.72], [4.43, 12.65, 17.26], [4.45, 7.49, 17.77], [6.66, 8.96, 18.3], [4.44, 10.47, 18.81], [6.66, 11.94, 19.34], [6.67, 6.76, 19.87], [4.44, 8.25, 20.39], [6.67, 9.75, 20.9], [4.44, 11.22, 21.42], [6.68, 12.73, 21.96], [6.68, 7.53, 22.46], [4.45, 9.02, 23.04], [6.68, 10.5, 23.51], [5.11, 4.15, 12.18]]}, "notes_on_the_results": {"doubts": ["For Re in place of Mo, with one Mo vacancy, at the boundary: its highest hop along [1-10] moves 3 atoms at once, by 7.2 Å in all, in a cell only 9.5 Å wide, so its barrier may depend on that width.", "For Re as an interstitial, or on a site beside an interstitial Mo atom, at the boundary: at its highest point along [11-4] the two sides have sheared by 0.5 Å, which one defect couldn't do to a wide boundary, so that barrier may depend on the cell's width.", "For Re as an interstitial, or on a site beside an interstitial Mo atom, at the boundary: its highest hop along [11-4] moves 4 atoms at once, by 7.1 Å in all, in a cell only 9.5 Å wide, so its barrier may depend on that width.", "The activation energy along [11-4] may be too high, as a route that might be lower wasn't finished."]}, "run_times": ["search for forms and paths on the learned potential PET-MAD, 44 runs (127 to 145 atoms): 3 to 3,025 s each on 8 vCPUs (AMD EPYC, Intel Xeon).", "search for forms and paths on the learned potential PET-MAD, 2 runs (143 to 145 atoms): 4,304 to 8,374 s each on 16 vCPUs (AMD EPYC).", "force constants on the learned potential PET-MAD, from which DFT's optimiser starts, 51 runs (143 to 145 atoms): 40 to 337 s each on 8 vCPUs (AMD EPYC, AMD EPYC 9755, Intel Xeon).", "r²SCAN relaxations of forms, paths and saddles in the DFT code, 53 runs (143 to 145 atoms): 18 to 363 s each on one H100.", "r²SCAN single point, with a search for lower electronic states, in the DFT code, 20 runs (127 to 145 atoms): 36 to 52 s each on one H100.", "PBEsol stresses of the perfect crystal, for its lattice, in the DFT code (1 atoms): 5 s on 16 vCPUs (AMD EPYC).", "PBEsol single point, with a search for lower electronic states, in the DFT code, 12 runs (127 to 145 atoms): 22 to 33 s each on one H100.", "RPBE stresses of the perfect crystal, for its lattice, in the DFT code (1 atoms): 4 s on 16 vCPUs (AMD EPYC).", "RPBE single point, with a search for lower electronic states, in the DFT code, 12 runs (127 to 145 atoms): 18 to 31 s each on one H100.", "r²SCAN single point, with a search for lower electronic states, in the DFT code (144 atoms): 36 s on one H200.", "r²SCAN relaxations of forms, paths and saddles in the DFT code, 4 runs (127 to 128 atoms): 385 to 921 s each on 8 vCPUs (AMD EPYC 9755).", "r²SCAN single point, with a search for lower electronic states, in the DFT code (128 atoms): 265 s on 16 vCPUs (AMD EPYC).", "PBEsol single point, with a search for lower electronic states, in the DFT code (128 atoms): 200 s on 16 vCPUs (AMD EPYC).", "RPBE single point, with a search for lower electronic states, in the DFT code (128 atoms): 136 s on 16 vCPUs (AMD EPYC)."]}